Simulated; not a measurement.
{"formula": "V2RhC", "space_group": "P6_3/mmc", "property": "optical response and colour of a metal", "method": {"name": "r²SCAN", "program": "dft", "known_error": "In our tests on 21 metals, its reflectance near 633 nm missed the measured one by 4 percentage points in the median, but by 19 to 28 in copper, TiN and AuAl₂, and in an earlier test by 38 in VN."}, "notes": ["The spectrum is that of independent particles, without local fields or spin–orbit coupling. The free electrons' damping isn't calculated, but taken as 0.1 eV. The transitions between bands are smeared by 0.1 eV, and their lifetimes, which would smooth peaks and dips, are left out.", "A reflectance is a flat surface's at normal incidence, and the colour is that of its mirror reflection in daylight. They and ε are means over polarisations. The film is free-standing and has that mean ε, and the sunlight is AM1.5G. The sphere is far smaller than the wavelength, and a value for a range is a mean over photon energy.", "The lowest plasmon is taken as the first energy at which ε₁ rises through zero with an ε₂ under 2, or under 5 if that zero is sharp. The strongest peak of energy loss can lie far higher. Over 8 eV ε₁ often grazes zero, so the plasmon can be many eV wide, and another zero could have counted. Its energy hasn't been tested against measurement."], "structure": {"cell": {"a": 2.854, "c": 12.879}, "sites": [["V", "4f", "1/3", "2/3", 0.5881], ["Rh", "2c", "1/3", "2/3", 0.25], ["C", "2a", 0, 0, 0]], "relaxed_in": "r²SCAN", "starting_structure": "a calculated one, made by putting other elements into a structure from the Materials Project or the Crystallography Open Database and relaxing it with the learned potential PET-OMat"}, "values": {"unscreened_plasma_energy_of_free_electrons_eV": 4.52, "least_unscreened_plasma_energy_over_polarisations_eV": 3.92, "polarisation_of_plasmon_and_onset": "across c", "lowest_plasmon_eV": 11.85, "interband_onset_eV": null, "reflectance_percent": {"450 nm": 60, "550 nm": 69, "633 nm": 68, "650 nm": 69}, "permittivity_at_633_nm": {"ε1": -11, "ε2": 38}, "interband_ε2": {"0.5 eV": 87, "0.75 eV": 66, "1 eV": 62, "1.25 eV": 46, "1.5 eV": 39, "2 eV": 37, "3 eV": 16, "5 eV": 11}, "plasmonic_quality_−ε1/ε2_at_633_nm": 0.28, "colour_CIELAB": {"L*": 86, "a*": -1, "b*": 6, "C*": 6}, "sunlight_absorbed_by_an_opaque_piece_percent": 33, "daylight_through_a_10_nm_film_percent": 14, "width_of_hyperbolic_range_eV": 0.0, "absorption_of_a_small_sphere_in_water_um2_per_um3": {"400 to 700 nm": 11, "700 to 1350 nm": 3.0}, "mean_interband_ε2_from_800_to_2500_nm": 58}, "ground_state": {"method": "r²SCAN", "program": "dft", "energy_above_hull_meV_per_atom": 14, "magnetic_order": "none"}, "notes_on_the_results": {"notes": ["The free electrons' plasma energy is 4.52 eV (4.8 across c and 3.9 along c). The plasmon is given for light polarised across c, where the crystal conducts best. That polarisation's ε₁ first rises through zero at 1.56 eV, but with an ε₂ of 42 that is too damped to count as a plasmon. The lowest zero that is sharp, or has little loss, is the plasmon at 11.85 eV.", "For light polarised across c, the ε₂ of the transitions between bands is already over 1 at 0.3 eV, the lowest energy that is looked at, so no onset is given. A clear window, in which it stays under 1 just above the plasmon, is looked for only where the plasmon lies under 5 eV.", "At 633 nm, depending on the polarisation, it reflects 70% across c and 64% along c, a contrast of 6 points.", "The absorption of a small sphere of it in water has no strong, clear peak between 0.5 and 5 eV, but rises to 52 μm² per μm³ by 5 eV. The sphere's plasmon needs ε₁ near −3.5 and a small ε₂.", "From 0.81 eV to 1.55 eV, ε₁ is negative for one polarisation and positive for another, and that is the widest of several such stretches. But to count as hyperbolic it has to be larger in size than ε₂ in both, and no such range is 0.05 eV wide. Within that stretch it comes nearest at 1.10 eV, where ε is −15 + 67i across c and 9.9 + 46i along c."]}, "run_times": {"this_property": ["r²SCAN single point with independent-particle optics (8 atoms, 900 k-points, 61 empty bands): 15 min on 4 vCPUs (AMD EPYC)."]}}